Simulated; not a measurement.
{"step": "CH3* → CH2* + H*", "face": "Rh(111)", "about": "Part of a network of reactions for the thermal atomic layer deposition of Rh on itself. The slab was cut from the crystal at rev-vdW-DF2's lattice (a = 3.811 Å), and is 6.6 Å thick, with its lowest 50% of atoms held. In rev-vdW-DF2's tests of this slab with Cl, CO and an adatom, a finer k-mesh than the energies' moved an energy of adsorption by up to 0.01 eV (0.6%), a wider cell (where the site was the same) by 0.04 eV (2.1%), and more held layers by 0.06 eV (3.0%), where the percentages are of those energies' mean size. The clean slab has no moment in rev-vdW-DF2, but r²SCAN+rVV10 has a magnetic state that is 3 meV an atom lower, which isn't used.", "method": "Plane-wave PAW DFT in our DFT code. rev-vdW-DF2 made the structures and vibrations, from starts that learned potentials proposed, and r²SCAN+rVV10, optB88-vdW and RPBE are single points on those structures. optB88-vdW is close kin to rev-vdW-DF2, so their agreement shows little, and RPBE has no dispersion, so it binds large fragments too weakly. A star marks what is adsorbed. Each fragment is alone in its cell on a clean face, where a film that grows is crowded and rough. Energies are electronic, with no zero-point energy unless they say so. The slab is Rh64, with its lowest 32 atoms held, in a cell of 1.01 nm² by 22.5 Å, with a dipole correction. Its k-mesh is 2×2 shifted for structures and 3×3 shifted for energies, which are extrapolated from a Gaussian smearing of 0.2 eV. Each energy had a search for lower electronic states. rev-vdW-DF2's also tested for a magnet, and the other methods have spin only where it found one. Wavenumbers are with the slab held still, so by the reduced mass the stretch of a bond to one of its atoms is too low, by up to about half where that atom is much the lighter. Reactants and products are each at their lowest found, and apart, from runs that aren't among those timed here. Atoms count as bonded within 1.22 times the sum of their covalent radii plus 0.1 Å, and hollows of different stacking aren't told apart.", "search": "The learned potential PET-MAD began 18 scans and 40 guesses with the bonds half made, and refined the lowest, which it also tried at 24 other places. Another learned potential climbed from 32 copies of the lowest tops. DFT tried 3 of the lowest paths, and a lower one may exist. Moves between sites and conformers are taken to be faster than the step. One calculator jumped between all these structures, which is the likely cause of any warning on its trajectory's energy.", "known_errors": ["Against 15 barriers of small molecules on Ru, Rh, Ir and NiAl, derived from measurements (three are those of functionals that match molecular beams, one of them RPBE), the mean absolute error was 0.41 eV (46% of the mean size) in rev-vdW-DF2, 0.50 (55%) in r²SCAN+rVV10, 0.35 (39%) in optB88-vdW and 0.16 (18%) in RPBE. On average rev-vdW-DF2 put the 7 from the gas 0.56 eV (77%) too low, the 5 splittings on the surface 0.29 eV (31%) too low and the 3 recombinations 0.28 eV (22%) too high. In rev-vdW-DF2, 29 differences between them of over 0.2 eV (0.87 on average) were 58% off, and 86% had the right sign. So rev-vdW-DF2 missed our pass mark (0.2 eV and 25%, with differences under 50% off and 85% right in sign). RPBE met it. Trends between faces are barely tested. No measured case had a halogen, a precursor or a large ligand, or was on Mo or a silicide.", "A random 162 steps were searched again on PET-MAD alone, about three times as hard and from another seed. In rev-vdW-DF2 its top was over 0.1 eV lower (about 14% of a typical barrier) in 24, and that much higher in 11. Only 10 of the lower ones were converged saddles that lead to the products, and those were at most 0.5 eV lower.", "As a test of the program alone, VASP made r²SCAN+rVV10 single points on the same structures for 1099 steps of smaller fragments without spin. Its barriers differed from our DFT code's by a mean 0.004 eV (0.6% of their mean size), and by at most 0.03."], "outcome": "The top is a saddle that was converged on DFT's forces, with a negative curvature along its mode. DFT relaxations from its two sides gave the structures before and after it. Those could stop at 0.05 eV/Å, so either may be a shelf and no true minimum.", "top_above_the_reactants_eV": {"rev-vdW-DF2": 0.41, "r²SCAN+rVV10": 0.41, "optB88-vdW": 0.46, "RPBE": 0.44, "range": "0.05 eV, 12% of their mean size (0.05 eV without RPBE)"}, "reaction_energy_eV": {"rev-vdW-DF2": -0.18, "r²SCAN+rVV10": -0.23, "optB88-vdW": -0.12, "RPBE": -0.14, "range": "0.11 eV, 66% of their mean size (0.11 eV without RPBE)", "signs": "agree"}, "rates": {"about": "By transition-state theory, at kT/h over the highest in free energy of the top and the two sides, with no tunnelling, diffusion or count of equivalent paths. Where two fragments meet, a constant is per site, and is to be multiplied by both coverages. The adsorbate's atoms vibrate harmonically on a rigid slab, with imaginary modes and those under 50 cm⁻¹ raised to that, which understates the entropy of what is loosely bound.", "°C": [200, 300, 400], "forward": {"rev-vdW-DF2_zero_point_change_to_the_top_eV": -0.12, "rev-vdW-DF2_prefactor_over_the_top_at_300_°C_per_s": "6.1e+12", "log10_rate_constant_per_s": {"rev-vdW-DF2": [9.6, 10.2, 10.6], "r²SCAN+rVV10": [9.6, 10.2, 10.6], "optB88-vdW": [9.1, 9.8, 10.2], "RPBE": [9.2, 9.9, 10.4], "range": [0.5, 0.4, 0.4], "range_without_RPBE": [0.5, 0.4, 0.4]}}, "backward": {"rev-vdW-DF2_zero_point_change_to_the_top_eV": 0.01, "rev-vdW-DF2_prefactor_over_the_top_at_300_°C_per_s": "1.5e+13", "log10_rate_constant_per_s": {"rev-vdW-DF2": [6.7, 7.9, 8.7], "r²SCAN+rVV10": [6.1, 7.4, 8.3], "optB88-vdW": [6.8, 7.9, 8.8], "RPBE": [6.8, 7.9, 8.8], "range": [0.7, 0.5, 0.5], "range_without_RPBE": [0.7, 0.5, 0.5]}}}, "in_rev-vdW-DF2": {"apart": {"CH3*": "C to 3 Rh", "CH2*": "C to 3 Rh; H to 1 Rh", "H*": "H to 3 Rh"}, "along_the_path": {"before": {"eV_against_the_top_on_the_structures_mesh": -0.35, "parting_C1–H2_Å": 1.13, "bonded": "C to 3 Rh"}, "top": {"eV_against_the_top_on_the_structures_mesh": 0.0, "parting_C1–H2_Å": 1.58, "bonded": "C to 3 Rh; H to 1 Rh (×2)"}, "after": {"eV_against_the_top_on_the_structures_mesh": -0.6, "parting_C1–H2_Å": 3.17, "bonded": "C to 3 Rh; H to 3 Rh; H to 1 Rh"}}, "at_the_top": {"bonds_to_the_slab_Å": {"C1–Rh(s)": [2.06, 2.07, 2.23], "H2–Rh(s)": [1.62], "H4–Rh(s)": [1.94]}, "own_bonds_Å": {"C1–H3": 1.1, "C1–H4": 1.16}, "bader_charge_e": -0.2, "bader_charges_e": {"C1": -0.33, "H2": 0.01, "H3": 0.09, "H4": 0.03}, "work_function_eV": {"clean": 5.43, "with_it": 5.04}, "d_band_centre_of_the_bonded_atoms_when_clean_eV": -1.77, "largest_move_of_a_slab_atom_Å": 0.14, "wavenumbers_cm-1": "795i 194 321 334 470 526 774 931 1364 1878 2340 2939", "structure_Å": "C1 0.00 0.00 1.51; H2 -0.23 1.54 1.75; H3 0.63 -0.08 2.41; H4 -1.02 -0.40 1.88; Rh(s) -1.47 -0.83 0.05; Rh(s) 1.25 -0.83 0.08; Rh(s) -0.11 1.54 0.14"}}, "run_times": ["a search for a fragment's poses with the learned potential PET-MAD (68 atoms): 104 s on 16 vCPUs (AMD EPYC).", "a search for a step's saddles with the learned potential PET-MAD (68 atoms): 450 s on 16 vCPUs (AMD EPYC).", "rev-vdW-DF2 search for a saddle and its ends in our DFT code, with the learned potential PET-MAD choosing the steps, 2 runs (68 atoms): 258 to 570 s each on 16 vCPUs (AMD EPYC).", "rev-vdW-DF2 relaxation of a slab in our DFT code (64 atoms): 27 s on 16 vCPUs (AMD EPYC).", "rev-vdW-DF2 single point on a slab in our DFT code, with a search for lower electronic states, 3 runs (64 to 68 atoms): 21 to 254 s each on 16 vCPUs (AMD EPYC).", "r²SCAN+rVV10 single point on a slab in our DFT code, with a search for lower electronic states, 2 runs (64 to 68 atoms): 103 to 120 s each on 16 vCPUs (AMD EPYC).", "optB88-vdW single point on a slab in our DFT code, with a search for lower electronic states, 2 runs (64 to 68 atoms): 43 to 59 s each on 16 vCPUs (AMD EPYC).", "RPBE single point on a slab in our DFT code, with a search for lower electronic states, 2 runs (64 to 68 atoms): 26 to 29 s each on 16 vCPUs (AMD EPYC).", "searches for saddles and their ends with a learned potential, and not DFT (68 atoms): 16 s on one shared H100.", "rev-vdW-DF2 force constants of an adsorbate by finite differences in our DFT code (68 atoms): 266 s on 16 vCPUs (AMD EPYC)."]}